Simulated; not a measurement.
{"formula": "KSrInCl6", "space_group": "P-31c", "property": "Bader charges", "method": {"name": "r²SCAN+rVV10, with Bader's analysis of the density", "program": "our DFT code", "known_error": "In our tests on over 100 crystals, our DFT code's and VASP's mean charges of an element differed by 0.01 e in the median, and by about 0.3 e at most, in perchlorates, where our DFT code's match a calculation with all the electrons."}, "notes": ["A Bader charge is not an oxidation state: in a salt it's usually smaller, and in an alloy it also counts how the atoms share the space.", "Our own script averages the atoms' charges, and gives any maximum of the density on a bond between two like atoms of a non-metal or metalloid to those atoms.", "The remaining notes are on the crystal's structure and ground state.", "The gap of a halide in r²SCAN+rVV10 is typically 25 to 35% too narrow, by our tests."], "values": {"mean_charges_e": {"K": 0.87, "Sr": 1.64, "In": 1.76, "Cl": -0.71}, "mean_basin_volumes_Å3": {"K": 21.7, "Sr": 19.2, "In": 13.5, "Cl": 35.7}}, "structure": {"cell": {"a": 7.131, "c": 12.494}, "sites": [["K", "2b", 0, 0, 0], ["Sr", "2c", "1/3", "2/3", 0.25], ["In", "2d", "2/3", "1/3", 0.25], ["Cl", "12i", 0.0381, 0.3837, 0.6325]], "relaxed_in": "r²SCAN+rVV10", "starting_structure": "a calculated one from the Alexandria database"}, "ground_state": {"method": "r²SCAN+rVV10", "program": "our DFT code", "energy_above_hull_meV_per_atom": 38, "magnetic_order": "none"}, "notes_on_the_results": {"notes": ["The basins leave out 2% of the cell, where the density is under 0.001 electrons per bohr³."]}, "run_times": {"this_property": ["Our DFT code, r²SCAN+rVV10 single point with Bader charges (18 atoms, 75 k-points): 54 s on 4 vCPUs (Intel Xeon)."]}}